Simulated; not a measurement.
{"formula": "Ag2MgGeSe4", "space_group": "I-4", "property": "orbital make-up of the electronic states", "method": {"name": "r²SCAN+rVV10, with Löwdin's projections of the states", "program": "our DFT code", "known_error": "In our tests on 61 crystals, our DFT code and VASP agreed within 0.05 eV on a centre and 1 point on a share nine times in ten, but another choice of orbitals often changes a share by 10 to 60% of itself, and typically moves a centre by 0.1 eV, or by 0.3 for an early metal's d and 0.7 for a metal's p."}, "notes": ["Our DFT code projects the states on free atoms' orbitals, made orthogonal by Löwdin's method, and our own script averages over energy, so counts and shares are approximate.", "A shell's centre is the mean energy of the middle 80% of its filled states, over all its element's atoms, and its marks are the means around their 10% and 90% points. Its count includes its share of the bonds, so a formally empty shell has one too.", "Energies are from the valence-band top, and states are counted down to −12 eV, or −17 for Ge 4s, Ge 4p and Se 4p. A shell may have gaps between its marks, so its centre is a mean and needn't be a level. Weight in a distant band can pull a mark far out, and the centre too.", "The shares of the highest filled and the lowest empty state are means over any states that are degenerate with them. Those within 0.3 eV can differ, since a flatter band nearby can outweigh that state.", "These states are calculated without spin–orbit coupling, which would split Se 4p.", "The remaining notes are on the crystal's structure and ground state.", "r²SCAN+rVV10 puts Cu's and Ag's filled d levels too high, so such a compound's gap is typically 0.6 to 1.1 eV too narrow, and can close."], "caution": "Some of these results are doubtful; see the notes after them.", "structure": {"cell": {"a": 6.003, "c": 11.291}, "sites": [["Ag", "2a", 0, 0, 0], ["Ag", "2c", 0, 0.5, 0.25], ["Mg", "2b", 0, 0, 0.5], ["Ge", "2d", 0, 0.5, 0.75], ["Se", "8g", 0.2251, 0.2666, 0.63]], "relaxed_in": "r²SCAN+rVV10", "starting_structure": "a calculated one from the Alexandria database"}, "values": {"filled_shells": {"Ag 4d": {"electrons_per_atom": 9.9, "centre_eV": -3.15, "lower_mark_eV": -4.2, "upper_mark_eV": -1.3}, "Ge 4s": {"electrons_per_atom": 1.3, "centre_eV": -9.81, "lower_mark_eV": -14.1, "upper_mark_eV": -6.8}, "Ge 4p": {"electrons_per_atom": 2.2, "centre_eV": null, "lower_mark_eV": null, "upper_mark_eV": -2.2}, "Se 4p": {"electrons_per_atom": 4.8, "centre_eV": -2.72, "lower_mark_eV": -5.1, "upper_mark_eV": -0.6}}, "shares_within_0.3_eV_of_the_valence_band_top_percent": {"Se 4p": 71, "Ag 4d": 25, "Ge 4p": 1, "the rest": 3}, "shares_within_0.3_eV_of_the_conduction_band_bottom_percent": {"Se 4p": 28, "Ge 4s": 16, "Ag 4d": 3, "the rest": 53}, "shares_of_the_highest_filled_state_percent": {"Se 4p": 74, "Ag 4d": 24, "the rest": 2}, "shares_of_the_lowest_empty_state_percent": {"Se 4p": 18, "Ge 4s": 16, "Ag 4d": 2, "the rest": 63}}, "ground_state": {"method": "r²SCAN+rVV10", "program": "our DFT code", "energy_above_hull_meV_per_atom": 29, "magnetic_order": "none"}, "notes_on_the_results": {"notes": ["Part of Ge 4p lies far down, among the s bands, which pull its lower mark down to −13.0 eV, and can pull its centre too, which comes out at −5.86 eV, so neither is given as a value.", "The rest of the states lies in shells that aren't named, such as most elements' outer s, or in no orbital, as between the atoms. At the conduction-band bottom it is so large that the named shells are a poor description. Most metals' empty p shells aren't projected on, so their neighbours' counts and shares take in part of that weight."]}, "run_times": {"this_property": ["Our DFT code, r²SCAN+rVV10 single point with density of states (8 atoms, 6×6×6 k-mesh, 11×11×11 k-mesh for the density of states): 27 s on 16 vCPUs (AMD EPYC)."]}}